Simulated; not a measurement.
{"formula": "Li2USnSe4", "space_group": "P2/m", "property": "electric field gradients and quadrupole couplings", "method": {"name": "r²SCAN", "program": "dft", "known_error": "In our tests on 74 crystals, none a known magnet or with a U, 83 quadrupole couplings lay typically 10% from the measured ones, but small ones can be far off, and in four salts with nearly degenerate d orbitals Fe's Mössbauer splittings were mostly 1.6 to 3 times too large."}, "notes": ["The gradients are for atoms at rest. Vzz is the tensor's principal value of largest size. A coupling is the size of eQVzz/h, for the isotope's tabulated quadrupole moment Q (Stone, IAEA, INDC(NDS)-0833, 2021). A site's number counts its element's sites in the structure's order.", "Spin–orbit coupling is left out, which can move the gradients at and beside U and Sn. In our tests it moved some heavy elements' by next to nothing, and Bi's in Bi₂Se₃ by over half.", "The gradients are those of the magnetic state, whose order, uneven filling of the orbitals or slight distortion can give a site a gradient or an asymmetry that the structure's symmetry forbids. Where it makes a site's atoms differ, the largest is given. An NQR line leaves out the hyperfine field of that order, which would split it.", "The remaining notes are on the crystal's structure and ground state.", "A partly filled 5f shell has several states in r²SCAN, and a calculation can end in one that is up to 0.1 eV per atom above the lowest, with another gap and another ranking of the magnetic orders.", "The ground state's moments on uranium are the spins alone, without the orbital moments that spin–orbit coupling brings. The real moments on uranium, and their order, may be quite different, or they may vanish.", "r²SCAN puts the filled 5f levels of uranium too high and the empty ones too low, so the real gap may be much wider than r²SCAN's.", "r²SCAN can choose the wrong magnetic order, or give one to a crystal that really has none."], "caution": "Some of these results are doubtful; see the notes after them.", "values": {"sites": {"Li1": {"Vzz_1e21_V_per_m2": 0.024, "asymmetry": 0.83, "Vzz_axis": "towards a neighbouring Se", "isotope": "7Li", "quadrupole_coupling_size_MHz": 0.024, "highest_NQR_line_MHz": 0.013}, "Li2": {"Vzz_1e21_V_per_m2": 0.04, "asymmetry": 0.2, "Vzz_axis": "at 72° to its shortest bond (to Se)", "isotope": "7Li", "quadrupole_coupling_size_MHz": 0.039, "highest_NQR_line_MHz": 0.019}, "U": {"Vzz_1e21_V_per_m2": null}, "Sn": {"Vzz_1e21_V_per_m2": 1.05, "asymmetry": 0.36}, "Se1": {"Vzz_1e21_V_per_m2": 7.56, "asymmetry": 0.11}, "Se2": {"Vzz_1e21_V_per_m2": -8.8, "asymmetry": 0.23}}}, "structure": {"cell": {"a": 6.836, "b": 4.148, "c": 7.337, "beta": 110.58}, "sites": [["Li", "1a", 0, 0, 0], ["Li", "1f", 0, 0.5, 0.5], ["U", "1e", 0.5, 0.5, 0], ["Sn", "1g", 0.5, 0, 0.5], ["Se", "2m", 0.2462, 0, 0.7546], ["Se", "2n", 0.2487, 0.5, 0.2286]], "relaxed_in": "r²SCAN", "starting_structure": "a calculated one from the Alexandria database"}, "ground_state": {"method": "r²SCAN", "program": "dft", "energy_above_hull_meV_per_atom": 37, "magnetic_order": "ferromagnetic", "kind_of_order_is_decided_in_this_method": false}, "notes_on_the_results": {"notes": ["In 10²¹ V/m², Vzz comes out as +10.3 (asymmetry 0.83) at U. That isn't given as a value, since the f shell may be partly filled, and this calculation can't be relied on for which of its orbitals are filled.", "Where the asymmetry is near 1, Vzz's sign and axis say little.", "The remaining notes are on the crystal's structure and ground state.", "The magnetic order is undecided, since the states that were compared may fill their orbitals differently."]}, "run_times": {"this_property": ["r²SCAN single point with electric field gradients (8 atoms, 200 k-points, spin-polarised): 1.8 min on 16 vCPUs (Intel Xeon)."]}}